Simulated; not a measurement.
{"formula": "Ba4TiBi4", "space_group": "P-43n", "property": "orbital make-up of the electronic states", "method": {"name": "r²SCAN+rVV10, with Löwdin's projections of the states", "program": "our DFT code", "known_error": "In our tests on 61 crystals, our DFT code and VASP agreed within 0.05 eV on a centre and 1 point on a share nine times in ten, but another choice of orbitals often changes a share by 10 to 60% of itself, and typically moves a centre by 0.1 eV, or by 0.3 for an early metal's d and 0.7 for a metal's p."}, "notes": ["Our DFT code projects the states on free atoms' orbitals, made orthogonal by Löwdin's method, and our own script averages over energy, so counts and shares are approximate.", "A shell's centre is the mean energy of the middle 80% of its filled states, over all its element's atoms, and its marks are the means around their 10% and 90% points. Its count includes its share of the bonds, so a formally empty shell has one too.", "Energies are from the valence-band top, and states are counted down to −17 eV. A shell may have gaps between its marks, so its centre is a mean and needn't be a level. Weight in a distant band can pull a mark far out, and the centre too.", "The shares of the highest filled and the lowest empty state are means over any states that are degenerate with them. Those within 0.3 eV can differ, since a flatter band nearby can outweigh that state.", "The rest of the states lies in shells that aren't named, such as most elements' outer s, or in no orbital, as between the atoms. Most metals' empty p shells aren't projected on, so their neighbours' counts and shares take in part of that weight.", "The empty d shell of Ba is projected on for the shares, and not for the counts.", "The d shell of Ba is wide enough to take in part of the neighbours' states, so its weight in the filled states can be too high.", "These states are calculated without spin–orbit coupling, which would split Ba 5p and Bi 6p.", "The remaining notes are on the crystal's structure and ground state.", "Without spin–orbit coupling, the gap in r²SCAN+rVV10 of a compound of Pb, Bi or Po can be far wider than the real one, as it is in PbTe and Bi₂Te₃.", "With spin–orbit coupling a gap in r²SCAN+rVV10 is usually too narrow, so it needn't be nearer the real one than the gap without."], "caution": "The crystal's structure or ground state is in some doubt; see the notes after the results.", "values": {"filled_shells": {"Ba 5p": {"electrons_per_atom": 6.0, "centre_eV": -13.46, "lower_mark_eV": -13.6, "upper_mark_eV": -13.3}, "Ti 3d": {"electrons_per_atom": 2.8, "centre_eV": -1.14, "lower_mark_eV": -3.0, "upper_mark_eV": -0.6}, "Bi 6s": {"electrons_per_atom": 1.8, "centre_eV": -9.66, "lower_mark_eV": -10.1, "upper_mark_eV": -9.5}, "Bi 6p": {"electrons_per_atom": 4.6, "centre_eV": -1.09, "lower_mark_eV": -2.1, "upper_mark_eV": -0.3}}, "shares_within_0.3_eV_of_the_valence_band_top_percent": {"Bi 6p": 74, "Ba 5d": 20, "Ti 3d": 2, "the rest": 3}, "shares_within_0.3_eV_of_the_conduction_band_bottom_percent": {"Ti 3d": 44, "Ba 5d": 41, "Bi 6p": 9, "Bi 6s": 1, "the rest": 5}, "shares_of_the_highest_filled_state_percent": {"Bi 6p": 79, "Ba 5d": 16, "Ti 3d": 1, "the rest": 3}, "shares_of_the_lowest_empty_state_percent": {"Ba 5d": 60, "Ti 3d": 30, "Bi 6p": 5, "the rest": 5}}, "structure": {"cell": {"a": 14.449}, "sites": [["Ba", "8e", 0.1452, 0.1452, 0.1452], ["Ba", "24i", 0.0974, 0.3546, 0.8639], ["Ti", "2a", 0, 0, 0], ["Ti", "6c", 0.25, 0.5, 0], ["Bi", "8e", 0.3909, 0.3909, 0.3909], ["Bi", "24i", 0.1084, 0.355, 0.6142]], "relaxed_in": "r²SCAN+rVV10", "starting_structure": "a guess, made by putting other elements into another crystal's structure, and relaxing or resizing it with learned potentials"}, "ground_state": {"method": "r²SCAN+rVV10", "program": "our DFT code", "energy_above_hull_meV_per_atom": 5, "magnetic_order": "none"}, "notes_on_the_results": {"notes": ["The highest energy at which Ba 5p holds most of the states is −13.33 eV, and the next band begins 3.15 eV above that.", "The remaining notes are on the crystal's structure and ground state.", "The ground state's band edges weren't searched for again with spin–orbit coupling, so its gap with that may be too wide."]}, "run_times": {"this_property": ["Our DFT code, r²SCAN+rVV10 single point with density of states, 2 runs (72 atoms, 3×3×3 k-mesh, 4×4×4 k-mesh for the density of states): 30 to 48 min each on 16 vCPUs (Intel Xeon).", "Of these, the runs added for the analysis of the shells (methods run: r²SCAN+rVV10) used 8.0 vCPU-hours.", "Of these, the runs added for the analysis of the band edges (methods run: r²SCAN+rVV10) used 13 vCPU-hours.", "A calculation may also rest on runs that weren't added for it."]}}